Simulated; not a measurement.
{"formula": "Na2MgGeSe4", "space_group": "I-42m", "property": "Bader charges", "method": {"name": "r²SCAN, with Bader's analysis of the density", "program": "our DFT code", "known_error": "In our tests on over 100 crystals, our DFT code's and VASP's mean charges of an element differed by 0.01 e in the median, and by about 0.3 e at most, in perchlorates, where our DFT code's match a calculation with all the electrons."}, "notes": ["A Bader charge is not an oxidation state: in a salt it's usually smaller, and in an alloy it also counts how the atoms share the space.", "Our own script averages the atoms' charges, and gives any maximum of the density on a bond between two like atoms of a non-metal or metalloid to those atoms.", "The remaining notes are on the crystal's structure and ground state.", "The gap in r²SCAN is typically 20 to 30% too narrow, by our tests."], "values": {"mean_charges_e": {"Na": 0.87, "Mg": 1.65, "Ge": 1.01, "Se": -1.1}, "mean_basin_volumes_Å3": {"Na": 10.4, "Mg": 6.8, "Ge": 14.8, "Se": 37.0}}, "structure": {"cell": {"a": 7.603, "c": 6.588}, "sites": [["Na", "4c", 0, 0.5, 0], ["Mg", "2a", 0, 0, 0], ["Ge", "2b", 0, 0, 0.5], ["Se", "8i", 0.1735, 0.1735, 0.2775]], "relaxed_in": "r²SCAN", "starting_structure": "a calculated one from the Alexandria database"}, "ground_state": {"method": "r²SCAN", "program": "our DFT code", "energy_above_hull_meV_per_atom": 19, "magnetic_order": "none"}, "run_times": {"this_property": ["Our DFT code, r²SCAN single point with Bader charges (8 atoms, 192 k-points): 22 s on 4 vCPUs (Intel Xeon)."]}}